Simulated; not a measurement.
{"formula": "ZnCrRhO4", "space_group": "Imma", "property": "magnetic ordering temperature, exchange couplings and magnons", "method": {"name": "r²SCAN+U (U = 1 eV on Cr) fit to collinear orders' energies, with a classical Monte Carlo", "program": "The DFT code and UppASD 6.0.2", "known_error": "On oxides and fluorides with a U it was mostly too low, and came within a quarter of the measured ordering temperature for 7 of 9 in our first test but only 1 of 11 in a second, where it gave 0.1 to 2 times the measured one, and it was far too high for a ferromagnetic iodide."}, "notes": ["These values belong to the calculated collinear order, which may well not be the real one, and another order would have others.", "The couplings are from the energies of collinear orders, with the relaxed crystal held. 15 runs were made, in cells of up to 28 atoms. The k-meshes have 32 to 64 points.", "The Curie–Weiss temperature is much rougher than an ordering temperature, and can have the wrong sign where couplings compete.", "A coupling's neighbours are the number of such pairs that an atom of its first site has, on average.", "With the same couplings, quantum spins S would have mean-field and Curie–Weiss temperatures (S + 1)/S times as large as these classical ones.", "With a U the couplings and magnons may still be too strong. Classical spins order too low, which can hide that in the temperature.", "The remaining notes are on the crystal's structure and ground state.", "In our tests on oxides, the gap in r²SCAN with a U missed measured ones by 0.5 eV on average, and was about as often too wide as too narrow.", "r²SCAN+U can choose the wrong magnetic order, or give one to a crystal that really has none."], "caution": "Some of these results are doubtful; see the notes after them.", "values": {"neel_temperature_K": 12, "mean_field_temperature_K": 52, "curie_weiss_temperature_K": -47, "model_keeps_the_order": null, "magnon_bandwidth_meV": null, "mean_spins_with_what_they_induce_μB": {"Cr": 3.0}, "chief_couplings": [{"pair": "Cr–Cr", "distance_Å": 2.94, "neighbours": 2, "spins": "opposed", "J_meV": -6.54}, {"pair": "Cr–Cr", "distance_Å": 5.17, "neighbours": 4, "spins": "half opposed", "J_meV": 0.25}, {"pair": "Cr–Cr", "distance_Å": 5.89, "neighbours": 2, "spins": "parallel", "J_meV": -0.22}, {"pair": "Cr–Cr", "distance_Å": 5.95, "neighbours": 4, "spins": "half opposed", "J_meV": 0.31}, {"pair": "Cr–Cr", "distance_Å": 5.95, "neighbours": 4, "spins": "half opposed", "J_meV": -0.15}, {"pair": "Cr–Cr", "distance_Å": 6.04, "neighbours": 2, "spins": "opposed", "J_meV": -0.26}, {"pair": "Cr–Cr", "distance_Å": 6.72, "neighbours": 4, "spins": "parallel", "J_meV": 0.08}]}, "structure": {"cell": {"a": 5.887, "b": 6.036, "c": 8.395}, "sites": [["Zn", "4e", 0, 0.25, 0.6299], ["Cr", "4c", 0.25, 0.25, 0.25], ["Rh", "4a", 0, 0, 0], ["O", "8h", 0, 0.0254, 0.2444], ["O", "8i", 0.2333, 0.25, 0.013]], "relaxed_in": "r²SCAN+U (U = 1 eV on Cr)", "starting_structure": "a calculated one from the Alexandria database"}, "ground_state": {"method": "r²SCAN+U", "program": "dft", "energy_above_hull_meV_per_atom": 0, "magnetic_order": "antiferromagnetic"}, "notes_on_the_results": {"notes": ["They are fitted to E = −Σ J e·e over pairs of unit vectors, so a positive J favours parallel spins. There are 7 couplings, out to 6.7 Å, which take in those of longer bonds. The fit misses the energies by 0.06 meV per spin, where those energies span 14 meV per spin.", "All of one atom's couplings add up to: Cr +13.5 meV. In such a sum each counts as positive where it favours this order. In the model, parallel spins lie 13 meV per spin above this order, with the structure held.", "Cooled in UppASD, the model ends in a spiral or canted state, 0.01 meV per spin below this order. That gain is 0.1% of the cooled state's energy. In that state the Cr–Cr pairs at 5.95 Å that are parallel in this order have a mean cosine of +0.31, and the Cr–Cr pairs at 5.95 Å that are opposed in this order have a mean cosine of −0.50. The gain is under twice what the fit misses its own energies by, so it doesn't show which state is really lower.", "In a classical Monte Carlo (UppASD) the cooled state orders at 12 K, against 52 K in mean field. That state isn't the collinear order that was calculated, but is nearly level with it and has no net moment either, so its temperatures are taken for the crystal's. In one direction its order has next to no stiffness, since its layers or chains are hardly coupled or since couplings cancel, and a lone layer or chain of such spins never quite orders. So the Monte Carlo's figure is only an estimate: the temperature at which the order spreads across the finite sample that was simulated, or across one of its layers. Whether and where the real crystal orders would depend on its anisotropy and on quantum fluctuations, which are left out."]}, "run_times": {"this_property": ["r²SCAN+U single point, 10 runs (28 atoms, 32 k-points, spin-polarised): 10 to 16 s each on 16 vCPUs (AMD EPYC), summing to 2.1 min.", "r²SCAN+U single point, 5 runs (spin-polarised): from 12 s (14 atoms, 4×4×4 k-mesh) to 30 s (28 atoms, 36 k-points) on 4 vCPUs (AMD EPYC), summing to 1.8 min.", "UppASD, classical Heisenberg Monte Carlo temperature scan with the model's ground state and spin waves (4 spins and 44 couplings per cell, supercells of some thousands of spins): 2.1 min on 16 vCPUs (AMD EPYC).", "Together these used 74 vCPU-minutes."]}}